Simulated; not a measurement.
{"what": "Modifying a surface, as before an etch: added N, on bare Nb(110)", "coverage": "4 N atoms in the cell, which is 4.3 per nm², or 1/3 for each (1×1) cell of the unreconstructed face", "series": "The coverage changes, through 1, 3, 4, 6, 9, 12 and 18 in the cell.", "method": "Plane-wave PAW DFT in our DFT code, with a smooth cutoff centred on 570 eV, a shifted 3×4 mesh, a dipole correction, and Gaussian smearing of 0.2 eV, extrapolated to zero. Slabs and gases were relaxed in r²SCAN+rVV10. RPBE and rev-vdW-DF2 are single points on the r²SCAN+rVV10 structures and lattice, and of those only rev-vdW-DF2 has dispersion. The cell keeps the untreated lattice, so a modified layer can be strained. Energies have no zero-point, thermal or spin–orbit terms, and none is a barrier. Each slab's energy had a search for lower electronic states, spin-polarised ones included. Each gas is the lowest of a few shapes, in each functional's own lowest spin, which needn't be the measured ground state.", "starting_surface": "Nb₆₀, over 92.1 Å². The slab was cut from the bulk crystal, with 5 atomic layers. The lowest 2 are held at the bulk's places.", "search": "Basin hopping with short anneals, on the learned potentials PET-MAD-XS and PET-MAD-S (1.6), which have no spin, tried 6,698 structures, with the added atoms on the surface, in its bonds and beneath it. From the lowest, 200 more were tried on another learned potential. The lowest structures at a lower coverage (repeated at other sites) and with other added elements were also tried here, first on a learned potential. The surface's own atoms could move, but none was added or lost. A structure didn't count if a molecule had come off, if two like added atoms had bonded, if one lay among the held atoms, or if it stood over 6 Å above the starting top. DFT calculated 20 of them and relaxed 9, with PET-MAD-S choosing the optimiser's steps. DFT ranked them without spin, apart from the few that had a search for lower states, and then tried 1 of the others again with spin. The lowest in this cell needn't be the real surface's form, nor one that it can reach.", "known_errors": "This kind's check against measurements passed for structures, and missed for energies and levels. In r²SCAN+rVV10, 25 bond lengths of adatoms on metals, Si and Ge were off by a mean 1.3% (0.03 Å), and the commonest site was right in all 30 layers, though for I on Ni(100) the lowest structure was a rebuilt one, and not the measured overlayer. It overbound H, O, Cl and I on metals by a mean 12% of the bond to the free atom (0.41 eV in 14 cases, against a mark of 8%), and by 28% in the four with a halogen. On those 14, rev-vdW-DF2 erred by 12% and RPBE by 5%. They take the lowest calculated coverage, which can be below the measured one. In r²SCAN+rVV10, eight changes of a work function, ionisation energy or electron affinity were off by a mean 38% (0.51 eV, against a mark of 25%), and 11 of 12 measured signs were right. The largest error was 87% (2.6 eV), for O on diamond, where the search found a rebuilt layer that the real surface needn't have. Against nine measured enthalpies of reactions among main-group gases, the bare electronic energies were off by a mean 2% (0.16 eV) in r²SCAN+rVV10, 8% in RPBE, 5% in rev-vdW-DF2 and 2% in HSE06. Against four of tungsten's fluorides, which also lack spin–orbit coupling, r²SCAN+rVV10 overbound by a mean 7% (0.9 eV). Removal energies haven't been checked against measurements, and aren't etch rates. They can jump by several eV between coverages, with how well the hole heals. Of about 1,600 whose remaining atoms another calculation also reached, a fifth were over 10% lower with the rest in its lowest known form. RPBE's removal energies can be far below the others'. In one test each on Si, TiN and HfO₂, relaxing the slabs in RPBE at its own volume raised them by 1, 5 and 19% (up to 0.65 eV), which closed under a fifth of that difference. A second search, twice as hard and from another seed, ended over 0.05 eV a cell above or below the first in 3 of 78 plain overlayers, and in 33 of 76 rebuilt layers. Those 33 differed by a median 3% of the mean reaction energy (0.04 eV), and four by over 10%. On the same structures and one k-point, VASP differed from our DFT code by a mean 0.7% in both 173 reaction energies (0.01 eV) and 100 removal energies (0.03 eV). Lower structures can still have been missed. A rebuilt layer's shift of levels depends on the structure that its search ended in, which all the methods share. In 76 such layers a second search moved it by a mean 22% (0.24 eV) in r²SCAN+rVV10, and by up to 2 eV, with a change of sign. It moved 78 plain overlayers' shifts by a mean 4%, and seven of those by 0.05 to 0.5 eV.", "lowest_structure_in_r²SCAN+rVV10": "Back bonds broken in the cell: 0. Added atoms that lie beneath a neighbour: 1. New bonds among the surface's own atoms: 1 Nb–Nb.", "reaction_energies_eV (negative is downhill)": [{"reaction": "1/2 N₂(g) → N(surface)", "mean_from_the_starting_surface": {"r²SCAN+rVV10": -3.08, "RPBE": -2.21, "rev-vdW-DF2": -2.78}, "methods_on_its_sign": "they agree", "mean_from_3_to_4_in_the_cell": {"r²SCAN+rVV10": -2.96, "RPBE": -2.08, "rev-vdW-DF2": -2.65}}, {"reaction": "N(g) → N(surface)", "mean_from_the_starting_surface": {"r²SCAN+rVV10": -7.87, "RPBE": -7.26, "rev-vdW-DF2": -7.93}, "methods_on_its_sign": "they agree"}, {"reaction": "NH₃(g) → N(surface) + 3/2 H₂(g)", "mean_from_the_starting_surface": {"r²SCAN+rVV10": -2.08, "RPBE": -1.4, "rev-vdW-DF2": -1.93}, "methods_on_its_sign": "they agree"}], "taking_off_an_atom": {"about": "The energy to take one atom of the surface into the gas, alone or with ligands from within 5 Å. PET-MAD-S ranked up to 12 unlike atoms that have enough within that reach, mostly with only their own and the nearest others, and DFT relaxed what the easiest of those left behind. That had no further search, so each value is an upper bound on its reaction's energy in this cell. A lone atom was taken from a modified site. Bonds and moves are net changes, since a like atom can drop into the hole. Only these products were tried.", "from_this_surface": [{"leaves_as": "Nb(g)", "its_unpaired_electrons_in_r²SCAN+rVV10": 5, "energy_eV": {"r²SCAN+rVV10": 8.11, "RPBE": 7.35, "rev-vdW-DF2": 8.53}, "methods_on_the_sign": "they agree", "bonds_cut": {"Nb–Nb": 7, "Nb–N": 1}, "atoms_tried": 8, "largest_move_of_the_rest_Å": 0.22}], "from_the_starting_surface": [{"leaves_as": "Nb(g)", "its_unpaired_electrons_in_r²SCAN+rVV10": 5, "energy_eV": {"r²SCAN+rVV10": 8.08, "RPBE": 7.62, "rev-vdW-DF2": 8.63}, "methods_on_the_sign": "they agree", "bonds_cut": {"Nb–Nb": 6}, "atoms_tried": 2, "largest_move_of_the_rest_Å": 0.13}]}, "the_modified_layer": {"about": "All in r²SCAN+rVV10, as means over each group. For the surface's own atoms, two numbers are the values before and after the modification. Bonds are judged by distance. A back bond joins two of the starting surface's atoms, other than H and terminal groups, and counts as broken once it's 25% longer or another atom has gone into it. ICOHP (more negative for a stronger covalent bond, and not a bond energy) and the bond order ICOBI come from our DFT code's own, still provisional projection, and compare only between bonds of the same elements. Bader's charges are left out where their basins are in doubt. Löwdin's depend on the projection, and show only trends.", "added_atoms": [{"atoms": "3 N, bonded to 5 Nb", "height_over_those_Å": 0.6, "Bader_charge_e": -1.64, "Löwdin_charge_e": -0.72, "N–Nb": {"length_Å": 2.19, "range_Å": [1.99, 2.4], "ICOHP_eV": -3.75, "ICOBI": 0.55}}, {"atoms": "1 N, bonded to 6 Nb, with at least one of those over 0.6 Å above it", "height_over_those_Å": -0.02, "Bader_charge_e": -1.74, "Löwdin_charge_e": -0.68, "N–Nb": {"length_Å": 2.167, "range_Å": [2.01, 2.27], "ICOHP_eV": -3.48, "ICOBI": 0.47}}], "lowest_and_highest_added_atom_over_the_starting_top_Å": [-3.33, 0.47], "mean_distance_to_the_nearest_like_added_atom_Å": {"N": 3.29}, "the_surface's_atoms": [{"atoms": "8 Nb, bonded to 1 N of the added atoms", "rise_Å": 0.09, "Bader_charge_e": [-0.01, 0.31], "change_of_Löwdin_charge_e": 0.16, "back_bonds_an_atom": {"before": 7.2, "kept": 7.2, "new": {"Nb": 0.5}}, "kept_back_bonds": {"to": "Nb", "length_Å": [2.84, 2.885], "ICOHP_eV": [-1.94, -1.72], "ICOBI": [0.502, 0.432]}}, {"atoms": "5 Nb, bonded to 2 N of the added atoms", "rise_Å": 0.22, "Bader_charge_e": [-0.02, 0.69], "change_of_Löwdin_charge_e": 0.37, "back_bonds_an_atom": {"before": 6.8, "kept": 6.8, "new": {"Nb": 1.0}}, "kept_back_bonds": {"to": "Nb", "length_Å": [2.831, 2.954], "ICOHP_eV": [-2.02, -1.43], "ICOBI": [0.542, 0.387]}}, {"atoms": "1 Nb, bonded to 3 N of the added atoms", "rise_Å": 0.22, "Bader_charge_e": [-0.1, 0.95], "change_of_Löwdin_charge_e": 0.56, "back_bonds_an_atom": {"before": 6.0, "kept": 6.0}, "kept_back_bonds": {"to": "Nb", "length_Å": [2.827, 2.952], "ICOHP_eV": [-2.13, -1.3], "ICOBI": [0.602, 0.371]}}], "broken_back_bonds_in_the_cell": 0}, "levels_eV": {"work_function_before_and_after": {"r²SCAN+rVV10": [4.69, 4.35], "RPBE": [4.38, 4.06], "rev-vdW-DF2": [4.72, 4.45]}, "its_change": {"r²SCAN+rVV10": -0.34, "RPBE": -0.33, "rev-vdW-DF2": -0.27}}, "other_structures": {"others_that_r²SCAN+rVV10_relaxed_to_within_0.01_to_0.2_eV_a_cell": 2, "some_with_other_sites_or_bonds (which needn't be the next lowest)": [{"r²SCAN+rVV10_energy_above_this_one_eV_a_cell": 0.66, "added_atoms": "3 N bonded to 5 Nb; 1 N bonded to 3 Nb. Broken bonds of the surface's own: 0. New ones: 1."}]}, "structure": {"about": "Relaxed in r²SCAN+rVV10, in Cartesian Å, and without its 24 deepest atoms.", "cell": [[10.925, 0.0, 0.0], [-3.973, 8.427, 0.0], [0.0, 0.0, 29.0]], "added": ["N 3.74 4.17 11.69", "N 3.02 1.20 11.56", "N 1.01 5.51 11.48", "N 3.01 5.17 7.89"], "others": ["Nb 5.54 5.02 11.46", "Nb 4.76 2.16 11.45", "Nb 1.88 3.32 11.44", "Nb 2.87 6.21 11.41", "Nb 7.04 0.58 11.38", "Nb 1.20 0.43 11.36", "Nb -0.78 4.65 11.34", "Nb 0.05 7.57 11.32", "Nb -2.83 6.27 11.29", "Nb 5.44 7.73 11.28", "Nb 7.56 3.30 11.28", "Nb 9.90 1.98 11.27", "Nb 3.64 4.01 9.41", "Nb 3.02 1.29 9.21", "Nb 1.14 5.50 9.13", "Nb 1.53 8.36 9.12", "Nb -1.44 6.95 9.03", "Nb 0.53 2.71 9.02", "Nb 6.06 2.73 9.00", "Nb 3.99 6.90 8.95", "Nb 8.47 1.32 8.94", "Nb 6.54 5.56 8.93", "Nb 6.93 8.33 8.91", "Nb 8.98 4.12 8.90", "Nb 2.05 3.54 6.78", "Nb -0.04 7.75 6.73", "Nb 4.48 2.08 6.73", "Nb 4.89 4.88 6.72", "Nb 1.53 0.66 6.68", "Nb 6.96 0.73 6.66", "Nb -0.46 4.90 6.66", "Nb 7.96 6.27 6.64", "Nb 7.48 3.47 6.63", "Nb -0.92 2.08 6.63", "Nb 5.48 7.70 6.63", "Nb 2.36 6.51 6.50"]}, "run_times": ["r²SCAN+rVV10 relaxation of the starting surface in our DFT code, with other functionals' single points (60 atoms): 4,044 s on 16 vCPUs (Intel Xeon).", "r²SCAN+rVV10 relaxations of a gas in our DFT code, with other functionals' single points, 5 runs (1 to 4 atoms): 29 to 966 s each on 8 vCPUs (AMD EPYC, Intel Xeon).", "relaxations with the treatment undone, on the learned potential PET-MAD-S (1.6): 15 s on 32 vCPUs (Intel Xeon 6975P-C).", "r²SCAN+rVV10 relaxations of the surfaces that products leave behind, in our DFT code, with other functionals' single points, 2 runs (59 to 63 atoms): 915 to 1,883 s each on 32 vCPUs (AMD EPYC, Intel Xeon 6975P-C).", "basin hopping on the learned potentials PET-MAD-XS and PET-MAD-S (1.6), 2 runs (64 atoms): 431 to 509 s each on 16 vCPUs (Intel Xeon).", "random changes to structures, with no calculation: 7 s on 4 vCPUs (Intel Xeon).", "relaxations with a learned potential, and not DFT, 3 runs (64 atoms): 1 to 13 s each on one shared H100.", "r²SCAN+rVV10 relaxations of a coverage's candidates in our DFT code, with other functionals' single points, 2 runs (64 atoms): 2,031 to 6,154 s each on 32 vCPUs (Intel Xeon, Intel Xeon 6975P-C)."]}